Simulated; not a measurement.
{"formula": "SrPtIn4", "space_group": "Cmcm", "property": "surface energy and work function", "of": {"face": "(0 1 0)", "termination": "half a plane of In, with In at 1.17 Å beneath it as cut"}, "method": {"name": "r²SCAN on a slab", "program": "dft", "known_error": "In our r²SCAN tests, work functions were 0.2 eV too low on average and up to 0.7 (37 faces of 16 crystals), and five elements' mean surface energies within 21% of measurement; compounds' are untested."}, "notes": ["The surface stress is rough: in our test on one face of a metal, it went from 0.8 to 1.9 N/m with the mesh and the thickness.", "The cut leaves half of one plane on each side, and a face that ends in a whole plane can have very different values.", "The cut breaks 17.4 In–In (3.18 to 3.19 Å) and 17.4 Sr–In (3.32 to 3.66 Å) bonds per nm², for the two new faces together.", "The slab is bare and stoichiometric. A learned potential (PET-OMat) chose its cut and starting positions, from which r²SCAN relaxed it. A reconstruction may have been missed, and no other thickness was tried.", "The values leave out spin–orbit coupling."], "structure": {"cell": {"a": 4.573, "b": 17.15, "c": 7.533}, "sites": [["Sr", "4c", 0, 0.3747, 0.25], ["Pt", "4c", 0, 0.7247, 0.25], ["In", "4a", 0, 0, 0], ["In", "4c", 0, 0.5681, 0.25], ["In", "8f", 0, 0.1848, 0.05]], "relaxed_in": "r²SCAN", "starting_structure": "a calculated one from the Materials Project", "slab": {"atoms": 48, "thickness_A": 17.2, "surface_cell": {"a": 7.53, "b": 9.15, "gamma": 90.0}}}, "values": {"surface_energy_J_per_m2": 0.79, "work_function_eV": 4.05, "tensile_surface_stress_averaged_over_directions_N_per_m": 0.4, "outer_atoms_move_out_from_slab_middle_A": {"In": -0.22}}, "ground_state": {"method": "r²SCAN", "program": "dft", "energy_above_hull_meV_per_atom": 0, "magnetic_order": "none"}, "notes_on_the_results": {"notes": ["Another cut of this face gives 0.8 J/m², as the mean of its two sides."]}, "run_times": {"this_property": ["The learned potential PET-OMat, first guess at the structure, which DFT may not use (12 atoms): 7 s on 4 vCPUs (Intel Xeon).", "The learned potential PET-OMat, screening and relaxations of candidate slabs, 3 runs (at most 112 atoms): from 33 s (1 face) to 5.5 min (14 faces) on 16 vCPUs (AMD EPYC), summing to 6.8 min.", "r²SCAN relaxation in a fixed cell, 4 runs (cell with vacuum, 5 steps): from 50 s (24 atoms, 40 k-points) to 1.9 min (48 atoms, 20 k-points) on 16 vCPUs (AMD EPYC), summing to 5.7 min.", "r²SCAN single point, 8 runs: from 32 s (12 atoms, 768 k-points) to 2.2 min (60 atoms, 32 k-points, cell with vacuum) on 16 vCPUs (AMD EPYC), summing to 12 min.", "Together these used 6.5 vCPU-hours.", "These runs were for 4 cuts of its faces together."]}}